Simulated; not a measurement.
{"series": "Ions by the loss of H from InHX, in the gas", "what_changes": "the ligand X", "about": "These values are gathered from the members' own records, and the series may have further members that aren't given here. A pair of members is compared in the methods that have both. The methods disagree on it if two put it in opposite orders, each by more than any stated margin, and it's otherwise too close to tell if one is within that margin. Signs are counted likewise. A percentage is null where the mean size is within the margin. Agreement between methods doesn't show that they're right.", "quantities": [{"quantity": "the threshold at 0 K of dissociative attachment, with the electron on what is lost, in eV", "methods_and_checks": ["A threshold is the least energy that an electron has to bring for the parts at rest, with no barrier or resonance calculated, and a negative one means that the step gives out energy. Single points in PySCF, in a triple-zeta basis with diffuse functions (quadruple zeta for CCSD(T)), on ωB97X-D3(BJ) structures, with a shared spin–orbit shift and, unless the value is vertical, zero-point energy. A member may never have been made. Each ion has the lowest form that any start reached. Other isomers weren't searched for, and may lie lower. Thresholds of attachment aren't checked against measurements."], "members": [{"member": "e⁻ + InH2 → InH + H⁻ (X = H)", "ωB97M-V": 0.69, "PBE0-D3(BJ)": 0.84, "r²SCAN-D4": 0.88, "B2GP-PLYP-D3(BJ)": 0.8, "CCSD(T)": 0.64}, {"member": "e⁻ + InHMe → InMe + H⁻ (X = Me)", "ωB97M-V": 0.65, "PBE0-D3(BJ)": 0.79, "r²SCAN-D4": 0.83, "B2GP-PLYP-D3(BJ)": 0.74, "CCSD(T)": 0.6}, {"member": "e⁻ + InHEt → InEt + H⁻ (X = Et)", "ωB97M-V": 0.71, "PBE0-D3(BJ)": 0.85, "r²SCAN-D4": 0.9, "B2GP-PLYP-D3(BJ)": 0.79, "CCSD(T)": 0.66}, {"member": "e⁻ + InHF → InF + H⁻ (X = F)", "ωB97M-V": -0.05, "PBE0-D3(BJ)": 0.12, "r²SCAN-D4": 0.17, "B2GP-PLYP-D3(BJ)": 0.05, "CCSD(T)": -0.09}, {"member": "e⁻ + InHCl → InCl + H⁻ (X = Cl)", "ωB97M-V": 0.05, "PBE0-D3(BJ)": 0.2, "r²SCAN-D4": 0.24, "B2GP-PLYP-D3(BJ)": 0.13, "CCSD(T)": 0.0}, {"member": "e⁻ + InHBr → InBr + H⁻ (X = Br)", "ωB97M-V": 0.08, "PBE0-D3(BJ)": 0.23, "r²SCAN-D4": 0.27, "B2GP-PLYP-D3(BJ)": 0.15, "CCSD(T)": 0.03}, {"member": "e⁻ + InHI → InI + H⁻ (X = I)", "ωB97M-V": 0.15, "PBE0-D3(BJ)": 0.28, "r²SCAN-D4": 0.32, "B2GP-PLYP-D3(BJ)": 0.2, "CCSD(T)": 0.1}, {"member": "e⁻ + InH(NH2) → In(NH2) + H⁻ (X = NH2, amido)", "ωB97M-V": 0.33, "PBE0-D3(BJ)": 0.47, "r²SCAN-D4": 0.5, "B2GP-PLYP-D3(BJ)": 0.41, "CCSD(T)": 0.29}, {"member": "e⁻ + InH(NMe2) → In(NMe2) + H⁻ (X = NMe2, dimethylamido)", "ωB97M-V": 0.34, "PBE0-D3(BJ)": 0.47, "r²SCAN-D4": 0.51, "B2GP-PLYP-D3(BJ)": 0.42, "CCSD(T)": 0.31}, {"member": "e⁻ + InH(NEtMe) → In(NEtMe) + H⁻ (X = NEtMe, ethylmethylamido)", "ωB97M-V": 0.34, "PBE0-D3(BJ)": 0.47, "r²SCAN-D4": 0.5, "B2GP-PLYP-D3(BJ)": 0.4, "CCSD(T)": 0.3}, {"member": "e⁻ + InH(NEt2) → In(NEt2) + H⁻ (X = NEt2, diethylamido)", "ωB97M-V": 0.3, "PBE0-D3(BJ)": 0.43, "r²SCAN-D4": 0.45, "B2GP-PLYP-D3(BJ)": 0.37, "CCSD(T)": 0.27}, {"member": "e⁻ + InH(OH) → In(OH) + H⁻ (X = OH, hydroxo)", "ωB97M-V": 0.13, "PBE0-D3(BJ)": 0.3, "r²SCAN-D4": 0.34, "B2GP-PLYP-D3(BJ)": 0.22, "CCSD(T)": 0.09}, {"member": "e⁻ + InH(OMe) → In(OMe) + H⁻ (X = OMe, methoxo)", "ωB97M-V": 0.13, "PBE0-D3(BJ)": 0.28, "r²SCAN-D4": 0.33, "B2GP-PLYP-D3(BJ)": 0.21, "CCSD(T)": 0.09}, {"member": "e⁻ + InH(OEt) → In(OEt) + H⁻ (X = OEt, ethoxo)", "ωB97M-V": 0.14, "PBE0-D3(BJ)": 0.3, "r²SCAN-D4": 0.35, "B2GP-PLYP-D3(BJ)": 0.23, "CCSD(T)": 0.1}, {"member": "e⁻ + InH(OiPr) → In(OiPr) + H⁻ (X = OiPr, isopropoxo)", "ωB97M-V": 0.14, "PBE0-D3(BJ)": 0.3, "r²SCAN-D4": 0.35, "B2GP-PLYP-D3(BJ)": 0.22, "CCSD(T)": 0.1}, {"member": "e⁻ + InH(OtBu) → In(OtBu) + H⁻ (X = OtBu, tert-butoxo)", "ωB97M-V": 0.16, "PBE0-D3(BJ)": 0.31, "r²SCAN-D4": 0.36, "B2GP-PLYP-D3(BJ)": 0.23, "CCSD(T)": 0.11}], "agreement": {"margin": 0.05, "all methods": {"on_each_member's_sign": {"agree": 13, "disagree": 1, "too_close_to_tell": 2}, "on_each_pair's_order": {"agree": 92, "disagree": 0, "too_close_to_tell": 28}}, "PBE0-D3(BJ) against ωB97M-V": {"on_each_member's_sign": {"agree": 14, "disagree": 0, "too_close_to_tell": 2}, "on_each_pair's_order": {"agree": 93, "disagree": 0, "too_close_to_tell": 27}, "mean_difference": 0.147, "mean_absolute_difference_as_percent_of_the_mean_size": 53.5, "mean_absolute_difference_in_changes_between_members_as_percent_of_their_mean_size": 6.1}, "r²SCAN-D4 against ωB97M-V": {"on_each_member's_sign": {"agree": 14, "disagree": 0, "too_close_to_tell": 2}, "on_each_pair's_order": {"agree": 93, "disagree": 0, "too_close_to_tell": 27}, "mean_difference": 0.188, "mean_absolute_difference_as_percent_of_the_mean_size": 68.6, "mean_absolute_difference_in_changes_between_members_as_percent_of_their_mean_size": 9.1}, "B2GP-PLYP-D3(BJ) against ωB97M-V": {"on_each_member's_sign": {"agree": 14, "disagree": 0, "too_close_to_tell": 2}, "on_each_pair's_order": {"agree": 92, "disagree": 0, "too_close_to_tell": 28}, "mean_difference": 0.08, "mean_absolute_difference_as_percent_of_the_mean_size": 29.2, "mean_absolute_difference_in_changes_between_members_as_percent_of_their_mean_size": 6.4}, "CCSD(T) against ωB97M-V": {"on_each_member's_sign": {"agree": 13, "disagree": 0, "too_close_to_tell": 3}, "on_each_pair's_order": {"agree": 94, "disagree": 0, "too_close_to_tell": 26}, "mean_difference": -0.0431, "mean_absolute_difference_as_percent_of_the_mean_size": 15.7, "mean_absolute_difference_in_changes_between_members_as_percent_of_their_mean_size": 3.0}}}, {"quantity": "the threshold at 0 K of dissociative ionisation, in eV", "methods_and_checks": ["A threshold is the least energy that an electron has to bring for the parts at rest, with no barrier or resonance calculated, and a negative one means that the step gives out energy. Single points in PySCF, in a triple-zeta basis with diffuse functions (quadruple zeta for CCSD(T)), on ωB97X-D3(BJ) structures, with a shared spin–orbit shift and, unless the value is vertical, zero-point energy. A member may never have been made. Each ion has the lowest form that any start reached. Other isomers weren't searched for, and may lie lower. The check that follows covers only the members that are marked as within it. On 16 measured thresholds of dissociative ionisation (of halomethanes, three hydrides and three carbonyls), ωB97M-V is off by a mean of 0.25 eV (2.1%), which passes the limit of 3% that was set beforehand, as do its trends."], "members": [{"member": "e⁻ + InH2 → InH⁺ + H + 2 e⁻ (X = H)", "ωB97M-V": 9.48, "PBE0-D3(BJ)": 9.34, "r²SCAN-D4": 9.44, "B2GP-PLYP-D3(BJ)": 9.25, "CCSD(T)": 9.4}, {"member": "e⁻ + InHMe → InMe⁺ + H + 2 e⁻ (X = Me)", "ωB97M-V": 8.82, "PBE0-D3(BJ)": 8.67, "r²SCAN-D4": 8.77, "B2GP-PLYP-D3(BJ)": 8.57, "CCSD(T)": 8.74}, {"member": "e⁻ + InHEt → InEt⁺ + H + 2 e⁻ (X = Et)", "ωB97M-V": 8.43, "PBE0-D3(BJ)": 8.26, "r²SCAN-D4": 8.35, "B2GP-PLYP-D3(BJ)": 8.18, "CCSD(T)": 8.38}, {"member": "e⁻ + InHF → InF⁺ + H + 2 e⁻ (X = F)", "ωB97M-V": 10.72, "PBE0-D3(BJ)": 10.61, "r²SCAN-D4": 10.72, "B2GP-PLYP-D3(BJ)": 10.62, "CCSD(T)": 10.71}, {"member": "e⁻ + InHBr → InBr⁺ + H + 2 e⁻ (X = Br)", "ωB97M-V": 10.05, "PBE0-D3(BJ)": 9.95, "r²SCAN-D4": 10.11, "B2GP-PLYP-D3(BJ)": 9.89, "CCSD(T)": 10.02}, {"member": "e⁻ + InHI → InI⁺ + H + 2 e⁻ (X = I)", "ωB97M-V": 9.66, "PBE0-D3(BJ)": 9.57, "r²SCAN-D4": 9.72, "B2GP-PLYP-D3(BJ)": 9.46, "CCSD(T)": 9.6}, {"member": "e⁻ + InH(NH2) → In(NH2)⁺ + H + 2 e⁻ (X = NH2, amido)", "ωB97M-V": 9.0, "PBE0-D3(BJ)": 8.87, "r²SCAN-D4": 9.04, "B2GP-PLYP-D3(BJ)": 8.78, "CCSD(T)": 8.94}, {"member": "e⁻ + InH(NMe2) → In(NMe2)⁺ + H + 2 e⁻ (X = NMe2, dimethylamido)", "ωB97M-V": 7.96, "PBE0-D3(BJ)": 7.81, "r²SCAN-D4": 7.96, "B2GP-PLYP-D3(BJ)": 7.8, "CCSD(T)": 7.98}, {"member": "e⁻ + InH(NEtMe) → In(NEtMe)⁺ + H + 2 e⁻ (X = NEtMe, ethylmethylamido)", "ωB97M-V": 7.9, "PBE0-D3(BJ)": 7.74, "r²SCAN-D4": 7.9, "B2GP-PLYP-D3(BJ)": 7.74, "CCSD(T)": 7.93}, {"member": "e⁻ + InH(NEt2) → In(NEt2)⁺ + H + 2 e⁻ (X = NEt2, diethylamido)", "ωB97M-V": 7.81, "PBE0-D3(BJ)": 7.64, "r²SCAN-D4": 7.79, "B2GP-PLYP-D3(BJ)": 7.64, "CCSD(T)": 7.85}, {"member": "e⁻ + InH(OH) → In(OH)⁺ + H + 2 e⁻ (X = OH, hydroxo)", "ωB97M-V": 10.0, "PBE0-D3(BJ)": 9.85, "r²SCAN-D4": 9.97, "B2GP-PLYP-D3(BJ)": 9.88, "CCSD(T)": 9.98}, {"member": "e⁻ + InH(OMe) → In(OMe)⁺ + H + 2 e⁻ (X = OMe, methoxo)", "ωB97M-V": 9.14, "PBE0-D3(BJ)": 9.02, "r²SCAN-D4": 9.25, "B2GP-PLYP-D3(BJ)": 9.06, "CCSD(T)": 9.2}, {"member": "e⁻ + InH(OEt) → In(OEt)⁺ + H + 2 e⁻ (X = OEt, ethoxo)", "ωB97M-V": 9.09, "PBE0-D3(BJ)": 8.94, "r²SCAN-D4": 9.16, "B2GP-PLYP-D3(BJ)": 9.02, "CCSD(T)": 9.17}, {"member": "e⁻ + InH(OiPr) → In(OiPr)⁺ + H + 2 e⁻ (X = OiPr, isopropoxo)", "ωB97M-V": 9.09, "PBE0-D3(BJ)": 8.94, "r²SCAN-D4": 9.14, "B2GP-PLYP-D3(BJ)": 9.0, "CCSD(T)": 9.15}, {"member": "e⁻ + InH(OtBu) → In(OtBu)⁺ + H + 2 e⁻ (X = OtBu, tert-butoxo)", "ωB97M-V": 9.06, "PBE0-D3(BJ)": 8.89, "r²SCAN-D4": 9.09, "B2GP-PLYP-D3(BJ)": 8.98, "CCSD(T)": 9.12}], "agreement": {"margin": 0.05, "all methods": {"on_each_member's_sign": {"agree": 15, "disagree": 0}, "on_each_pair's_order": {"agree": 97, "disagree": 0, "too_close_to_tell": 8}}, "PBE0-D3(BJ) against ωB97M-V": {"on_each_member's_sign": {"agree": 15, "disagree": 0}, "on_each_pair's_order": {"agree": 98, "disagree": 0, "too_close_to_tell": 7}, "mean_difference": -0.141, "mean_absolute_difference_as_percent_of_the_mean_size": 1.5, "mean_absolute_difference_in_changes_between_members_as_percent_of_their_mean_size": 3.0}, "r²SCAN-D4 against ωB97M-V": {"on_each_member's_sign": {"agree": 15, "disagree": 0}, "on_each_pair's_order": {"agree": 98, "disagree": 0, "too_close_to_tell": 7}, "mean_difference": 0.0133, "mean_absolute_difference_as_percent_of_the_mean_size": 0.5, "mean_absolute_difference_in_changes_between_members_as_percent_of_their_mean_size": 6.4}, "B2GP-PLYP-D3(BJ) against ωB97M-V": {"on_each_member's_sign": {"agree": 15, "disagree": 0}, "on_each_pair's_order": {"agree": 99, "disagree": 0, "too_close_to_tell": 6}, "mean_difference": -0.156, "mean_absolute_difference_as_percent_of_the_mean_size": 1.7, "mean_absolute_difference_in_changes_between_members_as_percent_of_their_mean_size": 7.8}, "CCSD(T) against ωB97M-V": {"on_each_member's_sign": {"agree": 15, "disagree": 0}, "on_each_pair's_order": {"agree": 98, "disagree": 0, "too_close_to_tell": 7}, "mean_difference": -0.00267, "mean_absolute_difference_as_percent_of_the_mean_size": 0.5, "mean_absolute_difference_in_changes_between_members_as_percent_of_their_mean_size": 6.8}}}, {"quantity": "the threshold at 0 K of dissociative attachment, with the electron on what remains, in eV", "methods_and_checks": ["A threshold is the least energy that an electron has to bring for the parts at rest, with no barrier or resonance calculated, and a negative one means that the step gives out energy. Single points in PySCF, in a triple-zeta basis with diffuse functions (quadruple zeta for CCSD(T)), on ωB97X-D3(BJ) structures, with a shared spin–orbit shift and, unless the value is vertical, zero-point energy. A member may never have been made. Each ion has the lowest form that any start reached. Other isomers weren't searched for, and may lie lower. Thresholds of attachment aren't checked against measurements."], "members": [{"member": "e⁻ + InH2 → InH⁻ + H (X = H)", "ωB97M-V": 1.19, "PBE0-D3(BJ)": 1.05, "r²SCAN-D4": 1.1, "B2GP-PLYP-D3(BJ)": 1.06, "CCSD(T)": 1.07}, {"member": "e⁻ + InHMe → InMe⁻ + H (X = Me)", "ωB97M-V": 1.31, "PBE0-D3(BJ)": 1.15, "r²SCAN-D4": 1.21, "B2GP-PLYP-D3(BJ)": 1.14, "CCSD(T)": 1.16}, {"member": "e⁻ + InHEt → InEt⁻ + H (X = Et)", "ωB97M-V": 1.31, "PBE0-D3(BJ)": 1.15, "r²SCAN-D4": 1.21, "B2GP-PLYP-D3(BJ)": 1.14, "CCSD(T)": 1.17}, {"member": "e⁻ + InHF → InF⁻ + H (X = F)", "ωB97M-V": 0.53, "PBE0-D3(BJ)": 0.41, "r²SCAN-D4": 0.51, "B2GP-PLYP-D3(BJ)": 0.39, "CCSD(T)": 0.44}, {"member": "e⁻ + InHBr → InBr⁻ + H (X = Br)", "ωB97M-V": 0.31, "PBE0-D3(BJ)": 0.21, "r²SCAN-D4": 0.3, "B2GP-PLYP-D3(BJ)": 0.16, "CCSD(T)": 0.21}, {"member": "e⁻ + InHI → InI⁻ + H (X = I)", "ωB97M-V": 0.23, "PBE0-D3(BJ)": 0.14, "r²SCAN-D4": 0.23, "B2GP-PLYP-D3(BJ)": 0.09, "CCSD(T)": 0.15}, {"member": "e⁻ + InH(NMe2) → In(NMe2)⁻ + H (X = NMe2, dimethylamido)", "ωB97M-V": 0.99, "PBE0-D3(BJ)": 0.82, "r²SCAN-D4": 0.88, "B2GP-PLYP-D3(BJ)": 0.83, "CCSD(T)": 0.89}, {"member": "e⁻ + InH(NEtMe) → In(NEtMe)⁻ + H (X = NEtMe, ethylmethylamido)", "ωB97M-V": 1.01, "PBE0-D3(BJ)": 0.85, "r²SCAN-D4": 0.92, "B2GP-PLYP-D3(BJ)": 0.85, "CCSD(T)": 0.9}, {"member": "e⁻ + InH(NEt2) → In(NEt2)⁻ + H (X = NEt2, diethylamido)", "ωB97M-V": 1.01, "PBE0-D3(BJ)": 0.85, "r²SCAN-D4": 0.91, "B2GP-PLYP-D3(BJ)": 0.84, "CCSD(T)": 0.89}, {"member": "e⁻ + InH(OH) → In(OH)⁻ + H (X = OH, hydroxo)", "ωB97M-V": 0.86, "PBE0-D3(BJ)": 0.73, "r²SCAN-D4": 0.81, "B2GP-PLYP-D3(BJ)": 0.7, "CCSD(T)": 0.74}, {"member": "e⁻ + InH(OMe) → In(OMe)⁻ + H (X = OMe, methoxo)", "ωB97M-V": 0.78, "PBE0-D3(BJ)": 0.64, "r²SCAN-D4": 0.73, "B2GP-PLYP-D3(BJ)": 0.63, "CCSD(T)": 0.67}, {"member": "e⁻ + InH(OEt) → In(OEt)⁻ + H (X = OEt, ethoxo)", "ωB97M-V": 0.76, "PBE0-D3(BJ)": 0.63, "r²SCAN-D4": 0.71, "B2GP-PLYP-D3(BJ)": 0.61, "CCSD(T)": 0.65}, {"member": "e⁻ + InH(OiPr) → In(OiPr)⁻ + H (X = OiPr, isopropoxo)", "ωB97M-V": 0.73, "PBE0-D3(BJ)": 0.61, "r²SCAN-D4": 0.69, "B2GP-PLYP-D3(BJ)": 0.58, "CCSD(T)": 0.62}, {"member": "e⁻ + InH(OtBu) → In(OtBu)⁻ + H (X = OtBu, tert-butoxo)", "ωB97M-V": 0.78, "PBE0-D3(BJ)": 0.65, "r²SCAN-D4": 0.73, "B2GP-PLYP-D3(BJ)": 0.64, "CCSD(T)": 0.68}], "agreement": {"margin": 0.05, "all methods": {"on_each_member's_sign": {"agree": 14, "disagree": 0}, "on_each_pair's_order": {"agree": 81, "disagree": 0, "too_close_to_tell": 10}}, "PBE0-D3(BJ) against ωB97M-V": {"on_each_member's_sign": {"agree": 14, "disagree": 0}, "on_each_pair's_order": {"agree": 81, "disagree": 0, "too_close_to_tell": 10}, "mean_difference": -0.136, "mean_absolute_difference_as_percent_of_the_mean_size": 16.2, "mean_absolute_difference_in_changes_between_members_as_percent_of_their_mean_size": 7.2}, "r²SCAN-D4 against ωB97M-V": {"on_each_member's_sign": {"agree": 14, "disagree": 0}, "on_each_pair's_order": {"agree": 81, "disagree": 0, "too_close_to_tell": 10}, "mean_difference": -0.0614, "mean_absolute_difference_as_percent_of_the_mean_size": 7.3, "mean_absolute_difference_in_changes_between_members_as_percent_of_their_mean_size": 11.1}, "B2GP-PLYP-D3(BJ) against ωB97M-V": {"on_each_member's_sign": {"agree": 14, "disagree": 0}, "on_each_pair's_order": {"agree": 81, "disagree": 0, "too_close_to_tell": 10}, "mean_difference": -0.153, "mean_absolute_difference_as_percent_of_the_mean_size": 18.1, "mean_absolute_difference_in_changes_between_members_as_percent_of_their_mean_size": 3.8}, "CCSD(T) against ωB97M-V": {"on_each_member's_sign": {"agree": 14, "disagree": 0}, "on_each_pair's_order": {"agree": 81, "disagree": 0, "too_close_to_tell": 10}, "mean_difference": -0.111, "mean_absolute_difference_as_percent_of_the_mean_size": 13.2, "mean_absolute_difference_in_changes_between_members_as_percent_of_their_mean_size": 5.4}}}]}